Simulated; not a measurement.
{"formula": "Y2(CN2)3", "space_group": "R-3c", "property": "surface energy and band edges", "of": {"face": "(0 1 -1 2)", "termination": "N, with C at 0.58 Å beneath it as cut"}, "method": {"name": "r²SCAN on a slab, with HSE06 for the band edges that are marked so", "program": "dft", "known_error": "In our tests on ten faces, ionisation energies were on average 0.4 eV off in HSE06 and 0.8 in r²SCAN, and up to 1.1 and 1.7 too low (MgO), and seven faces' affinities 0.3 and 0.4 eV off on average, and up to 0.9 and 1.2; the surface energy is untested."}, "notes": ["The band edges are the crystal's own, and leave out the face's states in the gap.", "The cut breaks 5.9 Y–N (2.34 Å) bonds per nm², for the two new faces together.", "The slab is bare and stoichiometric. A learned potential (PET-OMat) chose its cut and starting positions, from which r²SCAN relaxed it, with its middle held. A reconstruction may have been missed.", "The remaining notes are on the crystal's structure and ground state.", "The gap in r²SCAN is typically 20 to 30% too narrow, by our tests."], "values": {"surface_energy_J_per_m2": 0.54, "ionisation_energy_eV": 6.55, "electron_affinity_eV": 2.15, "ionisation_energy_hse06_eV": 7.09, "electron_affinity_hse06_eV": 1.86, "gap_at_face_eV": 4.02, "filled_surface_states_above_valence_top_eV": 0.38, "tensile_surface_stress_averaged_over_directions_N_per_m": 0.0, "outer_atoms_move_out_from_slab_middle_A": {"N": -0.15}}, "structure": {"cell": {"a": 6.451, "c": 29.738}, "sites": [["Y", "12c", 0, 0, 0.1635], ["C", "18e", 0.2926, 0, 0.25], ["N", "36f", 0.0065, 0.4143, 0.9553]], "relaxed_in": "r²SCAN", "starting_structure": "a calculated one from the Materials Project", "slab": {"atoms": 66, "thickness_A": 15.7, "surface_cell": {"a": 6.45, "b": 10.59, "gamma": 90.0}}}, "ground_state": {"method": "r²SCAN", "program": "dft", "energy_above_hull_meV_per_atom": 7, "magnetic_order": "none"}, "notes_on_the_results": {"notes": ["The remaining notes are on the crystal's structure and ground state.", "The crystal lies 7 meV per atom above another structure of this formula, one built by analogy with a form of Tm₂C₃N₆, in space group C2/m."]}, "run_times": {"this_property": ["The learned potential PET-OMat, first guess at the structure, which DFT may not use (22 atoms): 9 s on 4 vCPUs (AMD EPYC).", "The learned potential PET-OMat, screening and relaxations of candidate slabs, 4 runs: from 4.8 min (at most 128 atoms, 1 face) to 11 min (at most 128 atoms, 12 faces) on 16 vCPUs, summing to 27 min.", "r²SCAN relaxation in a fixed cell, 8 runs (cell with vacuum): from 18 s (44 atoms, 6 k-points, 7 steps) to 57 s (132 atoms, 4 k-points, 5 steps) on 16 vCPUs (AMD EPYC), summing to 4.7 min.", "r²SCAN single point, 11 runs (cell with vacuum): from 6 s (44 atoms, 4 k-points) to 49 s (132 atoms, 4 k-points) on 16 vCPUs (AMD EPYC), summing to 4.4 min.", "r²SCAN single point, 4 runs: from 13 s (22 atoms, 32 k-points) to 26 s (44 atoms, 4 k-points, cell with vacuum) on 4 vCPUs (AMD EPYC), summing to 70 s.", "r²SCAN single point with band energies, 4 runs (cell with vacuum): from 30 s (66 atoms, 8 k-points, bands at 14 k-points) to 1.8 min (132 atoms, 4 k-points, bands at 14 k-points) on 16 vCPUs (AMD EPYC), summing to 4.6 min.", "r²SCAN single point with band energies (22 atoms, 25 k-points, bands at 1 k-point): 7 s on 4 vCPUs (AMD EPYC).", "HSE06 single point with band energies (22 atoms, 25 k-points, bands at 4 k-points): 20 s on 16 vCPUs (AMD EPYC).", "HSE06 single point, 4 runs (4 k-points, cell with vacuum): from 33 s (44 atoms) to 2.9 min (88 atoms) on 16 vCPUs (AMD EPYC), summing to 7.0 min.", "Together these used 13 vCPU-hours.", "These runs were for 4 cuts of its faces together."]}}